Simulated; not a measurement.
{"formula": "BiFeOTe2", "space_group": "P1", "property": "surface energy and work function", "of": {"face": "(0 1 -1)", "terminations": ["Te, with Bi at 0.36 Å beneath it as cut", "Te, with Fe at 0.52 Å beneath it as cut"]}, "method": {"name": "r²SCAN on a slab", "program": "dft", "known_error": "In our r²SCAN tests on four faces of Fe and Ni, work functions were 0.25 to 1.0 eV too low, and Fe's mean surface energy matched measurement; other magnets' are untested."}, "notes": ["The slab was started in the crystal's magnetic order, and no other was tried at the face.", "The surface stress is rough: in our test on one face of a metal, it went from 0.8 to 1.9 N/m with the mesh and the thickness.", "The moments are sizes, for each element's outermost atoms, however deep those lie. Each is within a sphere whose radius is about 0.4 of its atom's shortest bond, so a change in that bond at the face changes the value by that alone.", "The cut breaks 4.4 Bi–Te (3.01 to 3.18 Å), 2.2 Fe–O (1.95 Å), 2.2 Fe–Te (2.91 Å) and 2.2 Te–Te (3.16 Å) bonds per nm², besides 2.2 Bi–Te (3.65 Å) contacts, for the two new faces together.", "The slab's two sides differ, so its energy and stress are their means, and any pair of numbers is in the order of the terminations.", "The slab is bare and stoichiometric. A learned potential (PET-OMat) chose its cut and starting positions, from which r²SCAN relaxed it, with its middle held. A reconstruction may have been missed, and no other thickness was tried.", "The values leave out spin–orbit coupling.", "The remaining notes are on the crystal's structure and ground state.", "r²SCAN can give a metal moments that are too large, or that the real one lacks, and can choose the wrong order."], "caution": "Some of these results are doubtful; see the notes after them.", "values": {"mean_surface_energy_J_per_m2": 0.29, "work_function_eV": [4.6, 5.03], "mean_tensile_surface_stress_averaged_over_directions_N_per_m": 1.0, "outer_atoms_move_out_from_slab_middle_A": [{"Te": 0.38}, {"Te": -0.08}], "moment_within_spheres_of_topmost_atoms_μB": [{"Fe": 3.07}, {"Fe": 3.05}], "their_moment_within_spheres_in_the_crystal_μB": [{"Fe": 3.06}, {"Fe": 3.14}]}, "structure": {"cell": {"a": 4.001, "b": 6.114, "c": 9.897, "alpha": 90.23, "beta": 90.04, "gamma": 106.41}, "sites": [["Bi", "1a", 0, 0, 0], ["Bi", "1a", 0.3997, 0.0055, 0.3227], ["Fe", "1a", 0.2135, 0.5037, 0.1602], ["Fe", "1a", 0.7047, 0.5032, 0.663], ["O", "1a", 0.0559, 0.1792, 0.1994], ["O", "1a", 0.3499, 0.8292, 0.122], ["Te", "1a", 0.1016, 0.2195, 0.608], ["Te", "1a", 0.3033, 0.7884, 0.7162], ["Te", "1a", 0.6359, 0.3912, 0.9458], ["Te", "1a", 0.7625, 0.6172, 0.3767]], "relaxed_in": "r²SCAN", "starting_structure": "a calculated one, made by putting other elements into a structure from the Materials Project or the Crystallography Open Database and relaxing it with the learned potential PET-OMat", "slab": {"atoms": 60, "thickness_A": 15.2, "surface_cell": {"a": 8.0, "b": 11.61, "gamma": 98.6}}}, "ground_state": {"method": "r²SCAN", "program": "dft", "energy_above_hull_meV_per_atom": 271, "magnetic_order": "antiferromagnetic"}, "notes_on_the_results": {"notes": ["Relaxing moves Fe atoms by up to 1.2 Å, so the values are of a face that has rearranged, and may no longer end as it was cut.", "The atoms of so soft a crystal can stay where the learned potential left them, with forces under the limit, so the outer atoms' moves are unsure.", "Another cut of this face gives 0.29 J/m², as the mean of its two sides.", "The remaining notes are on the crystal's structure and ground state.", "The crystal's relaxation began in space group C2/m with 10 atoms in the primitive cell, and didn't keep that symmetry."]}, "run_times": {"this_property": ["The learned potential PET-OMat, first guess at the structure, which DFT may not use (20 atoms): 17 s on 4 vCPUs (Intel Xeon).", "The learned potential PET-OMat, screening and relaxations of candidate slabs, 4 runs: from 75 s (at most 96 atoms, 1 face) to 4.4 min (at most 96 atoms, 13 faces) on 16 vCPUs (AMD EPYC), summing to 9.6 min.", "r²SCAN relaxation in a fixed cell, 6 runs (spin-polarised, cell with vacuum): from 3.6 min (40 atoms, 30 k-points, 9 steps) to 15 min (60 atoms, 20 k-points, 15 steps) on 16 vCPUs (AMD EPYC), summing to 55 min.", "r²SCAN single point, 9 runs (spin-polarised): from 3.1 min (40 atoms, 63 k-points, cell with vacuum) to 8.1 min (40 atoms, 42 k-points, cell with vacuum) on 16 vCPUs (AMD EPYC), summing to 49 min.", "Together these used 30 vCPU-hours.", "These runs were for 6 cuts of its faces together."]}}